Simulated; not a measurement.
{"formula": "Ag2PbSnF8", "space_group": "P2/m", "property": "relaxed structure and formation energy", "method": {"name": "r²SCAN", "program": "dft", "known_error": "On oxides and halides in our tests, it missed measured formation enthalpies by 0.07 eV per atom and volumes by 1% on average. Its competing phases and elements may have used any of our builds. Put on one zero, their energies agreed within 0.13 meV per atom in nine of ten, but about one magnetic run in fifty ended in another state."}, "notes": ["The values with spin–orbit coupling rest on a further run, with no atom moved. All the others leave it out. In our tests on four compounds of Pb, formation energies lay 0.12 eV per atom below measured enthalpies on average without the coupling, and 0.03 below with it.", "The hull is built from a list of measured and predicted phases of these elements, in the same method. Most of those were relaxed by a learned potential and then loosely by DFT, which in a few left the potential's cell as it was.", "In our tests the cohesive energies of 22 transition metals missed by 0.4 eV per atom on average, and a compound carries its elements' errors in proportion.", "Without spin–orbit coupling, which lowers free atoms of Tl, Pb, Bi and Po, the cohesive energy is too high.", "A label such as F1 counts that element's sites, in the structure's order.", "The formation energy is relative to fcc Ag, fcc Pb, grey Sn and F₂ molecules.", "Our list of phases has no other structure of this formula, so none was compared.", "r²SCAN puts Cu's and Ag's filled d levels too high, so such a compound's gap is typically 1 to 2 eV too narrow, and can close."], "values": {"formation_energy_eV_per_atom": -2.148, "energy_above_hull_meV_per_atom": 42, "cohesive_energy_eV_per_atom": 3.72, "band_gap_eV": 2.28, "gap_is_direct": false, "least_direct_gap_eV": 2.42, "density_g_per_cm3": 6.29, "volume_Å3_per_atom": 15.25, "magnetic_order": "none", "formation_energy_with_spin_orbit_eV_per_atom": -2.111, "band_gap_with_spin_orbit_eV": 2.18, "least_direct_gap_with_spin_orbit_eV": 2.32, "dimensions_of_bonding": 3, "is_polar": false, "nearest_neighbours_Å": {"Sn–F": 1.97, "Ag–F": 2.38, "Pb–F": 2.46}, "neighbours": {"Ag": "8 F (6 at 2.38 to 2.56 and 2 at 2.88 Å) [distorted AgF₈ cube]", "Pb": "8 F (2 at 2.46, 2 at 2.63 and 4 at 2.65 Å)", "Sn": "6 F (2 at 1.97 and 4 at 2.00 Å) [SnF₆ octahedron, angles 81 to 99°]", "F1": "2 Ag at 2.38 Å and 2 Pb at 2.46 and 2.63 Å", "F2": "1 Sn at 1.97 Å and 2 Ag at 2.52 Å", "F3": "1 Sn at 2.00 Å, 2 Ag at 2.56 and 2.88 Å and 1 Pb at 2.65 Å"}, "shortest_distances_of_other_pairs_Å": {"Ag–Ag": 3.78, "Ag–Pb": 3.81, "Pb–Sn": 3.82, "Ag–Sn": 3.83}, "lowest_mixture_of_other_formulas": [{"formula": "Ag2SnF6", "space_group": "C2/m", "share_of_atoms": 0.75, "formation_energy_eV_per_atom": -2.068, "structure_is_from": "our own calculations"}, {"formula": "PbF2", "space_group": "Fm-3m", "share_of_atoms": 0.25, "formation_energy_eV_per_atom": -2.557, "structure_is_from": "the Materials Project"}], "energy_above_that_mixture_meV_per_atom": 42}, "structure": {"cell": {"a": 4.304, "b": 7.649, "c": 5.604, "beta": 97.29}, "sites": [["Ag", "2i", 0, 0.2471, 0], ["Pb", "1g", 0.5, 0, 0.5], ["Sn", "1h", 0.5, 0.5, 0.5], ["F", "2m", -0.0177, 0, 0.2557], ["F", "2n", 0.0983, 0.5, 0.2877], ["F", "4o", 0.4043, 0.3014, 0.7106]], "relaxed_in": "r²SCAN", "before_relaxation": {"source": "a calculated one from the Alexandria database", "space_group": "P2/m", "cell": {"a": 4.475, "b": 7.687, "c": 5.772, "beta": 95.76}, "sites": [["Ag", "2i", 0, 0.2468, 0], ["Pb", "1g", 0.5, 0, 0.5], ["Sn", "1h", 0.5, 0.5, 0.5], ["F", "2m", 0.0173, 0, 0.2581], ["F", "2n", 0.1185, 0.5, 0.2868], ["F", "4o", 0.3882, 0.2995, 0.7035]]}}, "notes_on_the_results": {"notes": ["DFT reaches this structure both by itself and after a learned potential has taken the relaxation's first steps. No distortion of lower symmetry was looked for, except any that an order of spins or orbitals brings, so the crystal may be unstable against one.", "Through its 8 F, Ag shares edges with 4 Ag, 4 Pb and 2 Sn, and corners with 2 Sn. Through its 8 F, Pb shares edges with 8 Ag, 2 Pb and 2 Sn. Through its 6 F, Sn shares edges with 4 Ag and 2 Pb, and corners with 4 Ag.", "No moments survive from a start with parallel spins.", "The band gap is indirect, from Γ to the zone-boundary point k = (0, 0.5, 0). The least direct gap lies at a point near k = (0, 0.33, 0). Here k is in the reciprocal axes of the conventional cell."]}, "run_times": {"relaxation_and_ground_state": ["The learned potential PET-MAD, first guess at the structure, which DFT may not use (12 atoms): 14 s on 4 vCPUs (AMD EPYC).", "r²SCAN single point, 3 runs (12 atoms): from 11 s (36 k-points) to 15 s (48 k-points, spin-polarised) on 4 vCPUs (Intel Xeon), summing to 40 s.", "r²SCAN relaxation, 3 runs (12 atoms): from 21 s (36 k-points, 6 steps) to 24 s (48 k-points, 6 steps) on 4 vCPUs (Intel Xeon), summing to 68 s.", "r²SCAN relaxation (12 atoms, 216 k-points, 2 steps): 11 s on 16 vCPUs (Intel Xeon).", "r²SCAN single point with band energies (12 atoms, 48 k-points, bands at 128 k-points): 10 s on 16 vCPUs (Intel Xeon).", "r²SCAN single point with band energies, 2 runs (12 atoms, 48 k-points): 11 s (bands at 8 k-points) and 17 s (bands at 32 k-points) on 4 vCPUs (Intel Xeon).", "r²SCAN+SOC single point with band energies (12 atoms, 36 k-points, bands at 15 k-points): 7 s on 16 vCPUs (Intel Xeon).", "Together these used 17 vCPU-minutes."]}}